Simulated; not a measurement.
{"formula": "PdAu15", "space_group": "P-6m2", "property": "phonon spectrum", "method": {"name": "harmonic phonons by finite displacements in r²SCAN", "program": "The DFT code for the forces and phonopy 4.13 for the interpolation, with our own scripts for the force constants and sums", "known_error": "In our tests on crystals that r²SCAN makes metals without moments, the entropy at 298 K was typically 2% from the measured one and at worst 13% too low (13 crystals), the highest optical frequency at Γ, without any longitudinal shift, typically 4% and at worst 14% (14), and the zone's boundary wasn't tested."}, "notes": ["The force constants are from frozen waves at 4 distinct wavevectors, on a superlattice that is at least 11 Å across. The softest waves were calculated again with more k-points.", "The electrons are smeared by 0.15 eV, which weakens any anomaly that comes from the Fermi surface.", "The sums over the modes are given whether or not the crystal survives to each temperature, and leave out anharmonicity, thermal expansion and the electrons' part.", "The k-points can move a metal's low modes far: in our tests a denser mesh raised one by half in one metal, and made a large imaginary one real in another.", "An instability that the Fermi surface causes between the calculated wavevectors could be missed, as could a weak one to a uniform strain.", "The Debye temperature is that of a Debye spectrum with the same mean frequency, and can lie far from the usual one, which rests on the sound waves.", "The dispersion's lines are in the reciprocal axes of the conventional cell, and run from Γ up to the wave that doubles the primitive cell. A point with * is interpolated, which is least sure for the lowest branches, and can make a real mode imaginary.", "The values leave out spin–orbit coupling."], "structure": {"cell": {"a": 5.722, "c": 9.828}, "sites": [["Pd", "1a", 0, 0, 0], ["Au", "1b", 0, 0, 0.5], ["Au", "2h", "1/3", "2/3", 0.2494], ["Au", "3j", 0.4997, 0.5003, 0], ["Au", "3k", 0.5004, 0.4996, 0.5], ["Au", "6n", 0.8341, 0.1659, 0.2465]], "relaxed_in": "r²SCAN", "starting_structure": "a calculated one from the Alexandria database"}, "values": {"has_imaginary_modes": false, "highest_frequency_cm-1": 157, "optical_frequencies_at_gamma_cm-1": [24, 24, 24, 24, 34, 34, 52, 52, 53, 63, 66, 66, 67, 68, 68, 69, 69, 69, 69, 70, 70, 71, 71, 75, 76, 84, 84, 90, 90, 90, 92, 105, 137, 137, 138, 138, 146, 146, 146, 147, 147, 148, 149, 156, 156], "frequencies_at_zone_boundary_cm-1": {"A": [14, 14, 15, 15, 28, 28, 34, 34, 49, 53, 57, 58, 58, 62, 62, 63, 66, 66, 66, 67, 68, 68, 72, 72, 72, 74, 77, 77, 79, 85, 85, 86, 86, 101, 117, 131, 140, 140, 140, 141, 143, 143, 148, 148, 150, 150, 157, 157], "M": [32, 32, 43, 44, 48, 49, 50, 50, 55, 55, 57, 60, 65, 65, 65, 66, 66, 67, 68, 72, 83, 84, 85, 88, 88, 89, 92, 93, 94, 96, 96, 101, 103, 107, 109, 111, 111, 118, 121, 122, 126, 127, 131, 132, 132, 133, 135, 145], "L": [44, 44, 44, 45, 45, 46, 46, 46, 52, 53, 55, 56, 56, 59, 62, 63, 72, 73, 76, 79, 82, 84, 85, 86, 88, 88, 88, 92, 92, 93, 96, 101, 105, 105, 106, 109, 114, 119, 125, 125, 126, 128, 129, 130, 132, 133, 135, 145]}, "dispersion_cm-1": {"(ζ, 0, 0)": {"ζ = 0": [0, 0, 0, 24, 24, 25, 25, 34, 34, 52, 52, 53, 63, 66, 66, 67, 68, 68, 69, 69, 69, 69, 70, 70, 71, 71, 75, 76, 84, 84, 90, 90, 90, 92, 105, 137, 137, 138, 138, 146, 146, 146, 147, 147, 148, 149, 156, 156], "ζ = 1/4*": [15, 23, 32, 33, 42, 46, 47, 48, 53, 54, 55, 58, 60, 63, 64, 66, 66, 66, 67, 69, 72, 73, 74, 75, 79, 79, 80, 80, 86, 89, 92, 92, 96, 96, 106, 126, 131, 131, 132, 135, 138, 139, 140, 140, 141, 142, 147, 151], "ζ = 1/2": [32, 32, 43, 44, 48, 49, 50, 50, 55, 55, 57, 60, 65, 65, 65, 66, 66, 67, 68, 72, 83, 84, 85, 88, 88, 89, 92, 93, 94, 96, 96, 101, 103, 107, 109, 111, 111, 118, 121, 122, 126, 127, 131, 132, 132, 133, 135, 145]}, "(ζ, ζ, 0)": {"ζ = 0": [0, 0, 0, 24, 24, 25, 25, 34, 34, 52, 52, 53, 63, 66, 66, 67, 68, 68, 69, 69, 69, 69, 70, 70, 71, 71, 75, 76, 84, 84, 90, 90, 90, 92, 105, 137, 137, 138, 138, 146, 146, 146, 147, 147, 148, 149, 156, 156], "ζ = 1/3*": [37, 38, 39, 55, 55, 55, 57, 57, 57, 57, 58, 59, 63, 63, 64, 66, 68, 68, 68, 70, 70, 70, 71, 75, 82, 101, 102, 103, 105, 107, 108, 112, 112, 112, 112, 113, 114, 115, 116, 116, 119, 120, 121, 122, 123, 130, 135, 136], "ζ = 1/2": [32, 32, 43, 44, 48, 49, 50, 50, 55, 55, 57, 60, 65, 65, 65, 66, 66, 67, 68, 72, 83, 84, 85, 88, 88, 89, 92, 93, 94, 96, 96, 101, 103, 107, 109, 111, 111, 118, 121, 122, 126, 127, 131, 132, 132, 133, 135, 145]}, "(0, 0, ζ)": {"ζ = 0": [0, 0, 0, 24, 24, 25, 25, 34, 34, 52, 52, 53, 63, 66, 66, 67, 68, 68, 69, 69, 69, 69, 70, 70, 71, 71, 75, 76, 84, 84, 90, 90, 90, 92, 105, 137, 137, 138, 138, 146, 146, 146, 147, 147, 148, 149, 156, 156], "ζ = 1/4*": [8, 8, 20, 20, 26, 27, 27, 34, 34, 54, 54, 55, 63, 65, 65, 66, 66, 67, 68, 68, 68, 70, 72, 72, 73, 74, 74, 75, 77, 84, 84, 88, 88, 100, 110, 134, 138, 139, 139, 144, 144, 144, 148, 148, 149, 149, 156, 156], "ζ = 1/2": [14, 14, 15, 15, 28, 28, 34, 34, 49, 53, 57, 58, 58, 62, 62, 63, 66, 66, 66, 67, 68, 68, 72, 72, 72, 74, 77, 77, 79, 85, 85, 86, 86, 101, 117, 131, 140, 140, 140, 141, 143, 143, 148, 148, 150, 150, 157, 157]}}, "density_of_states": {"bin_width_cm-1": 10, "percent_of_modes": [0, 1, 2, 4, 7, 11, 15, 11, 8, 7, 6, 4, 8, 10, 5, 1]}, "mean_frequency_cm-1": 86, "mean_frequency_by_element_cm-1": {"Pd": 115, "Au": 84}, "debye_temperature_of_the_mean_frequency_K": 165, "widest_gap_cm-1": 0, "zero_point_energy_meV_per_atom": 16.0, "vibrational_free_energy_meV_per_atom": {"50 K": 14, "100 K": 5, "200 K": -29, "298 K": -74, "600 K": -258, "1000 K": -563}, "vibrational_entropy_J_per_K_mol_atoms": {"50 K": 10.4, "100 K": 23.6, "200 K": 39.6, "298 K": 49.3, "600 K": 66.6, "1000 K": 79.3}, "isochoric_heat_capacity_J_per_K_mol_atoms": {"50 K": 15.4, "100 K": 21.7, "200 K": 24.1, "298 K": 24.5, "600 K": 24.8, "1000 K": 24.9}, "isochoric_specific_heat_at_298_K_J_per_g_K": 0.128, "mean_on_site_force_constant_N_per_m": {"Pd": 90, "Au": 95}, "rms_displacement_along_one_axis_at_298_K_Å": {"Pd": 0.099, "Au": 0.102}, "rms_displacement_along_one_axis_at_0_K_Å": {"Pd": 0.04, "Au": 0.035}, "rms_displacement_by_axis_at_298_K_Å": {"Pd": {"c": 0.103, "perpendicular to c": 0.097}, "Au": {"c": 0.107, "perpendicular to c": 0.099}}}, "ground_state": {"method": "r²SCAN", "program": "dft", "energy_above_hull_meV_per_atom": 11, "magnetic_order": "none"}, "notes_on_the_results": {"notes": ["The zone's boundary is listed only where a wave doubles the cell. The softest mode there has 94% of its kinetic energy on Au, and moves the atoms mostly perpendicular to c.", "The spectrum has no gap wider than 6 cm⁻¹."]}, "run_times": {"this_property": ["r²SCAN single point (16 atoms, 192 k-points): 26 s on 4 vCPUs (AMD EPYC).", "r²SCAN single point, 56 runs: from 19 s (16 atoms, 600 k-points) to 18 min (32 atoms, 300 k-points) on 16 vCPUs, summing to 3.1 h.", "phonopy, phonon spectrum and thermal properties from given force constants (16 atoms): 2 s on 4 vCPUs (AMD EPYC).", "phonopy, phonon density of states from given force constants (16 atoms): 2 s on 4 vCPUs (AMD EPYC).", "phonopy, phonon dispersion from given force constants (16 atoms): 2 s on 4 vCPUs (AMD EPYC).", "Together these used 49 vCPU-hours."]}}